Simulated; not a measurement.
{"series": "N2H4* + F* → NH2NH* + HF* on Mo(110)", "what_changes": "the layer that covers the face", "about": "These values are gathered from the members' own records, and the series may have further members that aren't given here. A pair of members is compared in the methods that have both. The methods disagree on it if two put it in opposite orders, each by more than any stated margin, and it's otherwise too close to tell if one is within that margin. Signs are counted likewise. A percentage is null where the mean size is within the margin. Agreement between methods doesn't show that they're right.", "quantities": [{"quantity": "the top above the reactants, in eV", "methods_and_checks": ["Plane-wave PAW DFT. rev-vdW-DF2 made the structures and vibrations, from starts that learned potentials proposed, and r²SCAN+rVV10, optB88-vdW and RPBE are single points on those structures. optB88-vdW is close kin to rev-vdW-DF2, so their agreement shows little. RPBE has no dispersion, so it binds large fragments too weakly, to the slab and to each other. A star marks what is adsorbed. Energies are electronic, with no zero-point energy unless they say so. PET-MAD ran with D3 dispersion. A covered cell keeps its whole layer, and no barrier to getting through that is counted. Against 15 barriers of small molecules on Ru, Rh, Ir and NiAl, derived from measurements (three are those of functionals that match molecular beams, one of them RPBE), the mean absolute error was 0.41 eV (46% of the mean size) in rev-vdW-DF2, 0.50 (55%) in r²SCAN+rVV10, 0.35 (39%) in optB88-vdW and 0.16 (18%) in RPBE. On average rev-vdW-DF2 put the 7 from the gas 0.56 eV (77%) too low, the 5 splittings on the surface 0.29 eV (31%) too low and the 3 recombinations 0.28 eV (22%) too high. In rev-vdW-DF2, 29 differences between them of over 0.2 eV (0.87 on average) were 58% off, and 86% had the right sign. So rev-vdW-DF2 missed our pass mark (0.2 eV and 25%, with differences under 50% off and 85% right in sign). RPBE met it. Trends between faces are barely tested. No measured case had a halogen, a precursor or a large ligand, or was on Mo or a silicide. That check is of clean faces. Among spectators only two values were checked, water's binding among O on Ru and CO's barrier to burning among O on Rh (with 0.44 of a layer, against the measured 0.5), and the mean absolute error was 0.18 eV (20% of the mean size) in rev-vdW-DF2, 0.33 (37%) in r²SCAN+rVV10, 0.18 (21%) in optB88-vdW and 0.27 (30%) in RPBE. These are too few for a pass."], "members": [{"member": "none", "rev-vdW-DF2": 0.77, "r²SCAN+rVV10": 0.85, "optB88-vdW": 0.81, "RPBE": 0.8}, {"member": "F*, 8 in the cell, or 7.1 a nm²", "note": "Its own record lists doubts. ", "rev-vdW-DF2": 0.77, "r²SCAN+rVV10": 0.75, "optB88-vdW": 0.81, "RPBE": 0.84}, {"member": "F*, 12 in the cell, or 10.7 a nm²", "note": "Its own record lists doubts. ", "rev-vdW-DF2": 1.29, "r²SCAN+rVV10": 1.19, "optB88-vdW": 1.33, "RPBE": 1.48}], "agreement": {"margin": 0.05, "all methods but RPBE": {"on_each_member's_sign": {"agree": 3, "disagree": 0}, "on_each_pair's_order": {"agree": 2, "disagree": 0, "too_close_to_tell": 1}}, "all methods": {"on_each_member's_sign": {"agree": 3, "disagree": 0}, "on_each_pair's_order": {"agree": 2, "disagree": 0, "too_close_to_tell": 1}}, "r²SCAN+rVV10 against rev-vdW-DF2": {"on_each_member's_sign": {"agree": 3, "disagree": 0}, "on_each_pair's_order": {"agree": 2, "disagree": 0, "too_close_to_tell": 1}, "mean_difference": -0.0133, "mean_absolute_difference_as_percent_of_the_mean_size": 7.1, "mean_absolute_difference_in_changes_between_members_as_percent_of_their_mean_size": 34.6}, "optB88-vdW against rev-vdW-DF2": {"on_each_member's_sign": {"agree": 3, "disagree": 0}, "on_each_pair's_order": {"agree": 2, "disagree": 0, "too_close_to_tell": 1}, "mean_difference": 0.04, "mean_absolute_difference_as_percent_of_the_mean_size": 4.2, "mean_absolute_difference_in_changes_between_members_as_percent_of_their_mean_size": 0.0}, "RPBE against rev-vdW-DF2": {"on_each_member's_sign": {"agree": 3, "disagree": 0}, "on_each_pair's_order": {"agree": 2, "disagree": 0, "too_close_to_tell": 1}, "mean_difference": 0.0967, "mean_absolute_difference_as_percent_of_the_mean_size": 10.2, "mean_absolute_difference_in_changes_between_members_as_percent_of_their_mean_size": 30.8}}}]}